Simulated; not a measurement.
{"formula": "Zr4TiRh5", "space_group": "P4/mmm", "property": "relaxed structure and formation energy", "method": {"name": "r²SCAN", "program": "dft", "known_error": "On alloys and other crystals with few anions or none in our tests, it missed measured formation enthalpies by 0.05 eV per atom and volumes by 1.5% on average. Its competing phases and elements may have used any of our builds. Put on one zero, their energies agreed within 0.13 meV per atom in nine of ten, but about one magnetic run in fifty ended in another state."}, "notes": ["The hull is built from a list of measured and predicted phases of these elements, in the same method. Most of those were relaxed by a learned potential and then loosely by DFT, which in a few left the potential's cell as it was.", "In our tests the cohesive energies of 22 transition metals missed by 0.4 eV per atom on average, and a compound carries its elements' errors in proportion.", "The states at the Fermi level are averaged over about 0.1 eV.", "A label such as Zr1 counts that element's sites, in the structure's order.", "The formation energy is relative to ω-Zr (lower in r²SCAN than its usual form), ω-Ti (lower in r²SCAN than its usual form) and fcc Rh.", "Our list of phases has no other structure of this formula, so none was compared."], "values": {"formation_energy_eV_per_atom": -0.78, "energy_above_hull_meV_per_atom": 98, "cohesive_energy_eV_per_atom": 6.25, "band_gap_eV": 0.0, "states_at_fermi_level_per_eV_per_atom": 1.11, "unenhanced_sommerfeld_coefficient_mJ_per_K2_per_mol_of_atoms": 2.63, "density_g_per_cm3": 9.05, "volume_Å3_per_atom": 17.01, "magnetic_order": "none", "dimensions_of_bonding": 3, "is_polar": false, "nearest_neighbours_Å": {"Ti–Rh": 2.66, "Zr–Rh": 2.81}, "neighbours": {"Zr1": "8 Rh (4 at 2.87 and 4 at 2.90 Å), 5 Zr (4 at 3.14 and 1 at 3.54 Å) and 1 Ti at 3.35 Å", "Zr2": "8 Rh (4 at 2.81 and 4 at 2.83 Å) and 6 Zr (4 at 3.14, 1 at 3.53 and 1 at 3.54 Å)", "Ti": "8 Rh at 2.66 Å, 4 Ti at 3.14 Å and 2 Zr at 3.35 Å", "Rh1": "8 Zr at 2.83 Å and 4 Rh at 3.14 Å", "Rh2": "4 Ti at 2.66 Å, 4 Zr at 2.90 Å and 5 Rh (1 at 2.95 and 4 at 3.14 Å)", "Rh3": "8 Zr (4 at 2.81 and 4 at 2.87 Å) and 4 Rh at 3.14 Å"}, "lowest_mixture_of_other_formulas": [{"formula": "Zr5TiRh6", "space_group": "C2/m", "share_of_atoms": 0.8, "formation_energy_eV_per_atom": -0.878, "structure_is_by_analogy": true}, {"formula": "Zr2TiRh3", "space_group": "Immm", "share_of_atoms": 0.2, "formation_energy_eV_per_atom": -0.881, "structure_is_from": "Alexandria"}], "energy_above_that_mixture_meV_per_atom": 98}, "structure": {"cell": {"a": 3.135, "c": 17.311}, "sites": [["Zr", "2g", 0, 0, 0.1934], ["Zr", "2g", 0, 0, 0.3981], ["Ti", "1a", 0, 0, 0], ["Rh", "1d", 0.5, 0.5, 0.5], ["Rh", "2h", 0.5, 0.5, 0.0853], ["Rh", "2h", 0.5, 0.5, 0.2983]], "relaxed_in": "r²SCAN", "before_relaxation": {"source": "a calculated one from the Alexandria database", "space_group": "P4/mmm", "cell": {"a": 3.26, "c": 16.36}, "sites": [["Zr", "2g", 0, 0, 0.1933], ["Zr", "2g", 0, 0, 0.3974], ["Ti", "1a", 0, 0, 0], ["Rh", "1d", 0.5, 0.5, 0.5], ["Rh", "2h", 0.5, 0.5, 0.0888], ["Rh", "2h", 0.5, 0.5, 0.2945]]}}, "notes_on_the_results": {"notes": ["DFT reaches this structure both by itself and after a learned potential has taken the relaxation's first steps. No distortion of lower symmetry was looked for, except any that an order of spins or orbitals brings, so the crystal may be unstable against one.", "No lower state came from starting with parallel or opposed spins. The first, coarse run had moments, which died in the relaxation."]}, "run_times": {"relaxation_and_ground_state": ["The learned potential PET-MAD, first guess at the structure, which DFT may not use (10 atoms): 11 s on 4 vCPUs (AMD EPYC).", "r²SCAN single point, 18 runs: from 6 s (10 atoms, 196 k-points, light settings) to 22 s (20 atoms, 98 k-points, spin-polarised, light settings) on 4 vCPUs (AMD EPYC), summing to 4.0 min.", "r²SCAN single point, 5 runs (20 atoms, spin-polarised, light settings): from 11 s (98 k-points) to 20 s (128 k-points) on 16 vCPUs (Intel Xeon), summing to 74 s.", "r²SCAN relaxation, 2 runs (10 atoms, 288 k-points, spin-polarised, 5 steps): 22 to 47 s each on 16 vCPUs (Intel Xeon).", "r²SCAN relaxation, 2 runs (10 atoms, 98 k-points, spin-polarised): 22 s (9 steps) and 39 s (10 steps) on 4 vCPUs (AMD EPYC).", "r²SCAN single point with band energies (10 atoms, 324 k-points, bands at 162 k-points): 12 s on 16 vCPUs (Intel Xeon).", "Together these used 62 vCPU-minutes."]}}